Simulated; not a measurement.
{"formula": "Sr5Co2F16", "space_group": "Ccce", "property": "effective masses", "method": {"name": "r²SCAN+U without spin–orbit coupling or phonons, as the bare bands' conductivity masses, averaged over each edge's carriers at 300 K", "program": "The DFT code and BoltzTraP2 26.3.1"}, "notes": ["A carrier's mass is the harmonic mean over directions.", "The distance to the next band is the least at one k-point, among the states within 0.1 eV of the edge.", "The moments are held in their order, which a real crystal may have lost at 300 K. Another order, even of nearly the same energy, can halve or double a heavy mass.", "Values are capped at 50 mₑ. A heavier mass is only rough, and the interpolation's noise can make it far too light.", "These masses can depend strongly on the U, and with the same U two codes differed by a quarter in one of our tests. Real carriers in such a crystal may hop as small polarons, which are left out.", "Coordinates of k are in the reciprocal axes of the conventional cell.", "The remaining notes are on the crystal's structure and ground state.", "In our tests on five chlorides and bromides, the gap in r²SCAN with a U was up to 1.5 eV too narrow. We have tested no fluoride, whose gap may be several eV too narrow.", "r²SCAN+U can choose the wrong magnetic order, or give one to a crystal that really has none."], "caution": "Some of these results are doubtful; see the notes after them.", "structure": {"origin_choice": 2, "cell": {"a": 7.517, "b": 12.644, "c": 14.317}, "sites": [["Sr", "4a", 0, 0.25, 0.25], ["Sr", "8g", 0, 0.25, 0.5341], ["Sr", "8h", 0.25, 0, 0.1167], ["Co", "8h", 0.25, 0, 0.3668], ["F", "16i", 0.0391, 0.0893, 0.869], ["F", "16i", 0.1413, 0.0813, 0.463], ["F", "16i", 0.1684, 0.0869, 0.2691], ["F", "16i", 0.1874, 0.1983, 0.1008]], "relaxed_in": "r²SCAN+U (U = 2.3 eV on Co)", "starting_structure": "a guess, made by putting other elements into another crystal's structure, and relaxing or resizing it with learned potentials"}, "values": {"electron_mass_mₑ": "over 50", "electron_masses_by_direction_mₑ": {"along c": "over 50", "along b": "over 50", "along a": "over 50"}, "electron_density_of_states_mass_mₑ": 20, "effective_density_of_conduction_states_at_300_K_per_cm3": 2.2e+21, "conduction_bottom_at": "Γ", "distance_to_the_next_conduction_band_of_its_spin_eV": 0.0, "hole_mass_mₑ": 36, "hole_masses_by_direction_mₑ": {"along a": 14, "along b": "over 50", "along c": "over 50"}, "hole_density_of_states_mass_mₑ": 17, "effective_density_of_valence_states_at_300_K_per_cm3": 1.8e+21, "valence_top_at": "zone-boundary point k = (0.5, 0.5, 0)", "distance_to_the_next_valence_band_of_its_spin_eV": 0.0}, "ground_state": {"method": "r²SCAN+U", "program": "dft", "energy_above_hull_meV_per_atom": 2, "magnetic_order": "antiferromagnetic"}, "notes_on_the_results": {"notes": ["Electrons, whose edge lies at Γ: 77 mₑ along c, 84 along b and 220 along a, with a harmonic mean of 100. Their density-of-states mass, with all bands and valleys, is 19.8 mₑ. At the edge's own wavevector, the next band of its spin lies 0.03 eV higher. Among the states within 0.1 eV of the edge, that vertical distance falls to zero.", "Holes, whose edge lies at the zone-boundary point k = (0.5, 0.5, 0): 14.0 mₑ along a, 90 along b and 630 along c, with a harmonic mean of 35.7. Their density-of-states mass, with all bands and valleys, is 17.0 mₑ. At the edge's own wavevector, the next band of its spin lies 0.03 eV lower. Among the states within 0.1 eV of the edge, that vertical distance falls to zero.", "The interpolation failed our checks on a uniform k-mesh of 108 points, so these masses are from one of 216, with any finer points near the band edges."], "on_the_method": {"known_error": "We have no test on magnets or on bands as narrow as its electrons' and holes', whose masses depend strongly on the functional and the U, and whose real carriers often hop as small polarons."}}, "run_times": {"this_property": ["r²SCAN+U single point with band energies, 13 runs (46 atoms, 75 k-points, spin-polarised): from 2.2 min (bands at 34 k-points) to 7.9 min (bands at 160 k-points) on 16 vCPUs (AMD EPYC), summing to 78 min.", "BoltzTraP2, band interpolation and Boltzmann transport, 2 runs (46 atoms, 20 bands): 4 s (34 irreducible k-points) and 4 s (304 irreducible k-points) on 4 vCPUs.", "Together these used 21 vCPU-hours."]}}